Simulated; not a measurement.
{"formula": "Ge8Se7S", "space_group": "P-1", "property": "point defect", "of": {"defect": "Ge vacancy", "site": ["Ge", "2i", 0.3332, 0.7267, 0.6297]}, "method": {"name": "HSE06 supercell at one k-point, with the atoms relaxed from where r²SCAN+rVV10 left them after a search in PBEsol, and corrected for its size, with r²SCAN+rVV10's changes of energy in a larger supercell of 192 atoms", "program": "VASP 6.6.1, with our DFT code for the band gap and the permittivities, and pydefect 0.10.1 for the correction", "known_error": "This sort of defect wasn't checked systematically, but donors' levels deeper than 0.1 eV were 0.3 eV from measured ones on average, and anion vacancies' 0.5 eV; those tests had no larger supercell and no relaxation in the hybrid."}, "notes": ["Only the nearest neighbours are listed, so longer bonds may be left out. An element's sites are numbered in the order in which the structure lists them.", "A shallow level's depth isn't the hybrid's own, since the model takes its mass and permittivity from the study in r²SCAN."], "caution": "Some of these results are doubtful; see the notes after them.", "values": {"host_band_gap_eV": 1.43, "stable_charges": [2, 0, -1, -2], "transition_levels": [{"charges": "+2/0", "above_valence_band_eV": 0.04, "below_conduction_band_eV": 1.39}, {"charges": "0/-1", "above_valence_band_eV": 0.04, "below_conduction_band_eV": 1.39, "kind": "shallow acceptor"}, {"charges": "-1/-2", "above_valence_band_eV": 0.18, "below_conduction_band_eV": 1.25, "kind": "shallow acceptor"}]}, "structure": {"cell": {"a": 8.805, "b": 8.805, "c": 11.539, "alpha": 73.81, "beta": 73.65, "gamma": 62.17}, "sites": [["Ge", "2i", 0.088, 0.2162, 0.1227], ["Ge", "2i", 0.0898, 0.4721, 0.6256], ["Ge", "2i", 0.1533, 0.0244, 0.8768], ["Ge", "2i", 0.1587, 0.7781, 0.3762], ["Ge", "2i", 0.3332, 0.7267, 0.6297], ["Ge", "2i", 0.3495, 0.4641, 0.1214], ["Ge", "2i", 0.4004, 0.2845, 0.8785], ["Ge", "2i", 0.409, 0.0274, 0.3754], ["Se", "2i", 0.0305, 0.5211, 0.1459], ["Se", "2i", 0.1023, 0.0964, 0.3512], ["Se", "2i", 0.1471, 0.1537, 0.6481], ["Se", "2i", 0.2808, 0.7701, 0.1469], ["Se", "2i", 0.358, 0.3437, 0.3496], ["Se", "2i", 0.3936, 0.4076, 0.6505], ["Se", "2i", 0.4698, 0.9778, 0.8529], ["S", "2i", 0.2156, 0.7361, 0.8467]], "relaxed_in": "r²SCAN+rVV10", "starting_structure": "an ordered model of a disordered alloy, made by putting other elements into a structure from the Materials Project or the Crystallography Open Database and relaxing it with the learned potential PET-OMat"}, "ground_state": {"method": "r²SCAN+rVV10", "program": "our DFT code", "energy_above_hull_meV_per_atom": 30, "magnetic_order": "none"}, "notes_on_the_results": {"notes": ["Charges from +2 to −2 were calculated, in a supercell of 96 atoms whose images lie 12.4 Å apart. There, at one mean-value k-point, away from Γ, VASP relaxed 76 defect structures with PBEsol, and then, with r²SCAN+rVV10, the best at each charge that the defect held. A relaxation stops, often at its first step in the second functional, once it is predicted to gain under 4 meV more in the first or 8 meV in the second, and that gain is counted. One that runs out of steps may have up to 50 meV left. The size correction (after Kumagai and Oba) uses a static permittivity of 17 to 22 by axis. Each of three sites of Ge had its own search through the charges. The numbers here are for the site Ge5, on which the defect costs least in r²SCAN+rVV10, to within 0.1 eV, in mid-gap. Of the eight sites that Ge has, only three were calculated.", "VASP then relaxed the perfect cell and five of the defect's structures in HSE06, on the same lattice but without dispersion forces. The perfect cell's atoms moved by up to 0.02 Å, which gained 0.04 eV, and the defect's structures were given the same moves beforehand. The valence-band top is the perfect cell's highest level, moved by r²SCAN's step from its k-point to the true top. The gap of 1.43 eV is HSE06's by our DFT code on r²SCAN's structure, plus the 0.02 eV by which relaxing widened it at the cell's k-point.", "With r²SCAN+rVV10, VASP also relaxed the states that are stable or nearly so in a larger supercell, of 192 atoms whose images lie 16.4 Å apart, and corrected them likewise. That changed their energies by −0.01 eV at +2, −0.01 eV at 0 and −0.03 eV at −2. HSE06 wasn't run in that cell, and its energies at those charges are given the same changes.", "As the Fermi level rises through the gap, the defect's charge goes from +2 to 0, then −1, then −2. (+2/0) lies 0.04 eV above the valence-band top and 1.39 eV below the conduction-band bottom. It takes more than one electron at once (negative U), and there the charge +1 lies 0.68 eV higher. (0/−1) is shallow: no deeper state of its hole was found, and a hydrogen-like model with a calculated band mass of 1.2 free-electron masses binds it by roughly 0.044 eV. (−1/−2) is shallow: no deeper state of its hole was found, and a hydrogen-like model with a calculated band mass of 1.2 free-electron masses binds it by roughly 0.18 eV.", "Counting from the valence-band top, the study from r²SCAN+rVV10's energies, in HSE06's gap of 1.41 eV on r²SCAN's structure, has (0/−1) shallow, about 0.044 eV from the valence-band top by a hydrogen-like model; (−1/−2) shallow, about 0.18 eV from the valence-band top by a hydrogen-like model.", "At a charge of −2, its nearest S (at first 2.42 Å away) moves about 0.1 Å outwards, and its 2 nearest Se (at first 2.55 Å away) move about 0.1 Å outwards. At a charge of +2, one Se atom nearby moves 2.3 Å, into the empty site, and then has 1 S at 2.23 Å and 1 Se at 2.36 Å.", "At a charge of 0 it can rearrange, but the best such structure that was found misses being stable by 0.03 eV where it comes nearest: one Se atom nearby moves 1.0 Å towards the site, and then has 1 S at 2.28 Å and 2 Ge at 2.65 Å.", "In HSE06 some of the charge is in a band at a charge of −1, so that state is left out.", "The defect's own relaxation in HSE06 gained 0.03 eV at +2, 0.02 eV at +1, 0.03 eV at 0 and 0.02 eV at −2.", "At a charge of 0 or above, the vacancy's holes can bond the anions around it in many ways. So further starting structures brought those anions together, or moved one towards the empty site. The most promising new structures, if any, were also relaxed in r²SCAN+rVV10, and count where it finds them clearly lower. A still lower one isn't ruled out. That near the valence-band top, and at so high a charge, (+2/0) may not lie in the gap at all, given the error of the correction for the cell's size.", "The levels on the other sites are only for information, and are from r²SCAN+rVV10's energies in the first supercell, counted from HSE06's valence-band top. On Ge2 it costs 0.01 eV less in mid-gap, and has (0/−1) at 0.13 eV; (−1/−2) shallow, about 0.18 eV from the valence-band top by a hydrogen-like model. On Ge6 it costs 0.01 eV more in mid-gap, and has (0/−1) at 0.10 eV; (−1/−2) shallow, about 0.18 eV from the valence-band top by a hydrogen-like model.", "These further numbers aren't settled. A state at a charge of −1 isn't counted, since some of the charge is in a band. If it is counted, then by HSE06's own states, at +2, +1, 0, −1 and −2, (+2/−1) lies 0.04 eV above the valence-band top, and (−1/−2) lies 0.17 eV above the valence-band top. The energy of so spread a hole depends on the cell. At its one k-point, the perfect crystal's highest filled level lies 0.10 eV below the valence-band top, and the hole gains up to 0.06 eV by exchange with itself.", "The remaining notes are on the crystal's structure and ground state.", "At its size, the gap in r²SCAN+rVV10 is typically 20 to 40% too narrow, by our tests, and can be under half the real one."]}, "run_times": {"this_property": ["Our DFT code, r²SCAN single point, 2 runs (32 atoms): 56 s (18 k-points) and 95 s (60 k-points) on 4 vCPUs (Intel Xeon).", "Our DFT code, r²SCAN single point with band energies (32 atoms, 18 k-points, bands at 68 k-points): 4 s on one H100 GPU.", "Our DFT code, r²SCAN single point with band energies, 2 runs (32 atoms): 54 s (32 k-points, bands at 4 k-points) and 77 s (18 k-points, bands at 52 k-points) on 4 vCPUs (Intel Xeon 6975P-C).", "Our DFT code, HSE06 single point with band energies (32 atoms, 12 k-points, bands at 9 k-points): 14 min on 32 vCPUs (Intel Xeon).", "Our DFT code, r²SCAN DFPT Γ-point phonons, permittivity and Born charges with their ground state (32 atoms, 48 k-points, 100-point k-mesh for the density and further k-points of its own for the field's response): 9.6 min on 32 vCPUs (AMD EPYC).", "pydefect, finite-size charge corrections, 63 runs: 2 to 4 s each on 4 vCPUs, summing to 2.5 min.", "Its runs, timed or not, include those on the perfect crystal, and the semilocal search for the defect's structures."]}}